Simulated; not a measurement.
{"material": "amorphous Hf₀.₉Sc₀.₁O₁.₉₅ on monolayer MoS₂", "family": "amorphous insulators on monolayer channels", "design": {"channel": "MoS2", "host": "Hf", "guest": "Sc", "share": 0.1, "nitrogen": 0}, "what": "one cell of amorphous Hf₀.₉Sc₀.₁O₁.₉₅", "formula": "Hf32Sc4O70", "method": "Quenched from the melt with the learned potential PET-MAD, which also gave the vibrations, and relaxed with its cell in r²SCAN (our DFT code). The gap with vibrations is from one snapshot, so its difference from the gap at rest is noisy. A gap is at Γ. It passes over one filled level for every 20 anions, and up to as many empty ones that are spread over fewer than ten atoms. The optical permittivity is from r²SCAN in VASP.", "check_against_measurements": {"summary": "This method failed its check, against 20 barriers for holes by photoemission on MoS₂ and WS₂ of one or more layers. A change of insulator was 1.31 eV off (root mean square), where 0.5 was allowed and predicting no change gives 1.28. The values were 1.0 eV off, and the worst, one each of TiO₂ and ZnO, 2.5 eV. Three changes of channel on silica were 0.95 eV off, against 0.57. Six conduction edges by internal photoemission were from 0.4 eV too low to 1.4 eV too high. These figures are from before hydrogen was tethered to the anions in the melt. The channel's gap, which the barrier for electrons subtracts, is unchecked, as are the density, the permittivity and the bonds.", "properties": {}}, "caveats": ["By our own rule, a cell is partly crystallised if its cations' strongest Bragg peak is over half a perfect crystal's. Glassy ones have 0.15 to 0.4 of it, and some lie between.", "The hybrid's gaps of these glasses can miss those of real films by about 2 eV either way. Silica's is 9.9 eV against a measured 8.9 (Afanas'ev and Stesmans, 2000)."], "quench_ps": 14.1, "partly_crystallised": false, "density_g_cm3": 8.443, "optical_permittivity_zz": 4.125, "gap_ev": {"r2scan": 4.645, "hse06": 5.822, "dielectric_dependent_pbe0": 6.51, "dielectric_dependent_pbe0_with_vibrations": 5.916}, "cations": {"Hf": {"anions_around": 6.312, "median_bond_angstrom": 2.1}, "Sc": {"anions_around": 6.25, "median_bond_angstrom": 2.093}}, "largest_force_left_ev_angstrom": 0.312, "structure_from_learned_potential": {"lattice_angstrom": [[11.129, 0.0, 0.0], [0.0, 11.129, 0.0], [0.0, 0.0, 11.129]], "sites_fractional": [["Hf", 0.4414, 0.2151, 0.5669], ["Hf", 0.085, 0.6274, 0.5689], ["Hf", 0.1095, 0.3851, 0.2587], ["O", 0.3077, 0.8713, 0.4117], ["O", 0.5632, 0.9524, 0.8584], ["Sc", 0.1528, 0.1284, 0.0881], ["O", 0.4599, 0.0119, 0.578], ["Hf", 0.9535, 0.3689, 0.7551], ["O", 0.6147, 0.7259, 0.7181], ["O", 0.574, 0.8122, 0.45], ["O", 0.7301, 0.5153, 0.8299], ["O", 0.8972, 0.8537, 0.1531], ["O", 0.5058, 0.538, 0.0696], ["Sc", 0.8558, 0.5734, 0.9743], ["O", 0.0259, 0.008, 0.9977], ["O", 0.8484, 0.7906, 0.6116], ["O", 0.1344, 0.7859, 0.2374], ["O", 0.1349, 0.7986, 0.6102], ["O", 0.1545, 0.0559, 0.6815], ["Hf", 0.4287, 0.7494, 0.3627], ["O", 0.0866, 0.3025, 0.0963], ["Hf", 0.8196, 0.4575, 0.2887], ["O", 0.3634, 0.8432, 0.702], ["O", 0.2684, 0.3314, 0.3158], ["O", 0.9698, 0.2448, 0.8946], ["Sc", 0.8861, 0.2749, 0.0509], ["Hf", 0.976, 0.7068, 0.2392], ["Hf", 0.4303, 0.1221, 0.1998], ["O", 0.9913, 0.5249, 0.2801], ["Hf", 0.9874, 0.9096, 0.5961], ["Hf", 0.282, 0.7182, 0.822], ["O", 0.9827, 0.92, 0.7745], ["O", 0.4107, 0.584, 0.7619], ["O", 0.984, 0.6641, 0.0597], ["O", 0.5607, 0.2492, 0.1823], ["O", 0.6407, 0.4366, 0.2693], ["Hf", 0.6066, 0.3949, 0.0863], ["O", 0.2639, 0.3646, 0.8955], ["O", 0.7856, 0.3208, 0.6967], ["Hf", 0.7721, 0.7414, 0.4458], ["Hf", 0.7944, 0.6522, 0.7173], ["O", 0.2025, 0.507, 0.1556], ["O", 0.7372, 0.1169, 0.3223], ["O", 0.9744, 0.1963, 0.6736], ["Hf", 0.6254, 0.2761, 0.3615], ["Hf", 0.7614, 0.9707, 0.1871], ["O", 0.8212, 0.068, 0.8187], ["Hf", 0.7786, 0.139, 0.6541], ["O", 0.3176, 0.2234, 0.0976], ["O", 0.4904, 0.3589, 0.4476], ["Hf", 0.0407, 0.0869, 0.83], ["O", 0.173, 0.5358, 0.448], ["O", 0.685, 0.9712, 0.6085], ["O", 0.4393, 0.7813, 0.1824], ["O", 0.1252, 0.3615, 0.6999], ["Hf", 0.5455, 0.8935, 0.6986], ["Hf", 0.6172, 0.0045, 0.4372], ["O", 0.4882, 0.133, 0.3757], ["O", 0.887, 0.0599, 0.5185], ["O", 0.1092, 0.9812, 0.4735], ["O", 0.6206, 0.1709, 0.7726], ["O", 0.4028, 0.7701, 0.9586], ["O", 0.7914, 0.4527, 0.0983], ["Hf", 0.3383, 0.4615, 0.4093], ["O", 0.1958, 0.5856, 0.7071], ["Hf", 0.2739, 0.9551, 0.5783], ["Hf", 0.9165, 0.1707, 0.3683], ["O", 0.9793, 0.4697, 0.9083], ["O", 0.4222, 0.619, 0.5033], ["O", 0.4729, 0.0713, 0.0206], ["O", 0.7599, 0.8993, 0.361], ["O", 0.5051, 0.3355, 0.9355], ["Hf", 0.6874, 0.0855, 0.9278], ["O", 0.8551, 0.727, 0.8707], ["Hf", 0.5081, 0.8922, 0.0425], ["Hf", 0.3646, 0.2119, 0.9208], ["O", 0.2049, 0.1209, 0.9139], ["Hf", 0.1566, 0.9434, 0.3067], ["O", 0.7187, 0.2827, 0.9632], ["Hf", 0.3601, 0.6258, 0.1004], ["O", 0.8008, 0.1109, 0.0799], ["O", 0.055, 0.2727, 0.4318], ["O", 0.1417, 0.7945, 0.8996], ["Hf", 0.9844, 0.8329, 0.9584], ["O", 0.7942, 0.6444, 0.2969], ["O", 0.0289, 0.0732, 0.2582], ["Hf", 0.3048, 0.4311, 0.7348], ["O", 0.7947, 0.3299, 0.4179], ["O", 0.3699, 0.2264, 0.7361], ["O", 0.687, 0.9109, 0.0317], ["O", 0.2713, 0.023, 0.1972], ["O", 0.9415, 0.5487, 0.6591], ["O", 0.3809, 0.5898, 0.285], ["O", 0.9667, 0.7397, 0.4319], ["Hf", 0.6366, 0.3497, 0.8033], ["O", 0.2589, 0.5913, 0.9521], ["O", 0.563, 0.9772, 0.2188], ["Hf", 0.5353, 0.5828, 0.631], ["O", 0.2987, 0.3555, 0.5646], ["O", 0.2872, 0.1321, 0.5095], ["O", 0.9166, 0.303, 0.2337], ["Sc", 0.1461, 0.4591, 0.9929], ["O", 0.7064, 0.599, 0.5511], ["O", 0.5182, 0.405, 0.6756], ["Hf", 0.1452, 0.2239, 0.5799], ["O", 0.6347, 0.1805, 0.5313]]}, "structure_after_r2scan": {"lattice_angstrom": [[10.907, -0.253, -0.08], [-0.253, 11.562, 0.78], [-0.08, 0.78, 10.993]], "sites_fractional": [["Hf", 0.4559, 0.2006, 0.6059], ["Hf", 0.0913, 0.6587, 0.5975], ["Hf", 0.1126, 0.368, 0.2492], ["O", 0.2681, 0.8889, 0.4265], ["O", 0.5907, 0.9582, 0.8666], ["Sc", 0.1422, 0.1309, 0.0765], ["O", 0.4348, 0.0307, 0.6531], ["Hf", 0.9614, 0.3903, 0.7498], ["O", 0.6181, 0.7311, 0.7132], ["O", 0.4834, 0.7897, 0.4722], ["O", 0.7283, 0.5301, 0.8431], ["O", 0.9436, 0.8437, 0.262], ["O", 0.5374, 0.5269, 0.1096], ["Sc", 0.8645, 0.5751, 0.9777], ["O", 0.0185, 0.9906, 0.0015], ["O", 0.8738, 0.7919, 0.5773], ["O", 0.1749, 0.7619, 0.2586], ["O", 0.1236, 0.8239, 0.6303], ["O", 0.13, 0.0593, 0.67], ["Hf", 0.3382, 0.721, 0.3645], ["O", 0.0966, 0.3021, 0.0864], ["Hf", 0.836, 0.4255, 0.3018], ["O", 0.3588, 0.8385, 0.7024], ["O", 0.2884, 0.3454, 0.2683], ["O", 0.9782, 0.2486, 0.8923], ["Sc", 0.8949, 0.2899, 0.0432], ["Hf", 0.0315, 0.6433, 0.2436], ["Hf", 0.419, 0.1036, 0.1992], ["O", 0.0167, 0.476, 0.3456], ["Hf", 0.9761, 0.931, 0.612], ["Hf", 0.296, 0.7096, 0.8338], ["O", 0.9513, 0.9395, 0.788], ["O", 0.3984, 0.6103, 0.7248], ["O", 0.9491, 0.6989, 0.0767], ["O", 0.5592, 0.2279, 0.185], ["O", 0.6572, 0.3864, 0.2834], ["Hf", 0.6159, 0.3807, 0.0903], ["O", 0.268, 0.3818, 0.8721], ["O", 0.7844, 0.3509, 0.6978], ["Hf", 0.827, 0.7235, 0.4085], ["Hf", 0.7895, 0.6635, 0.7097], ["O", 0.0915, 0.5211, 0.1325], ["O", 0.757, 0.08, 0.3221], ["O", 0.9869, 0.2304, 0.6681], ["Hf", 0.633, 0.2198, 0.3703], ["Hf", 0.8242, 0.977, 0.1947], ["O", 0.8048, 0.1072, 0.8049], ["Hf", 0.7951, 0.1925, 0.6335], ["O", 0.3157, 0.2122, 0.0788], ["O", 0.4964, 0.3046, 0.4426], ["Hf", 0.0248, 0.0994, 0.8274], ["O", 0.2455, 0.6331, 0.5158], ["O", 0.6438, 0.9405, 0.5723], ["O", 0.4406, 0.7683, 0.194], ["O", 0.1198, 0.4063, 0.6572], ["Hf", 0.5427, 0.8924, 0.7173], ["Hf", 0.5868, 0.9318, 0.4041], ["O", 0.4947, 0.0866, 0.3803], ["O", 0.877, 0.071, 0.5498], ["O", 0.0574, 0.9964, 0.4481], ["O", 0.5598, 0.2111, 0.7884], ["O", 0.4361, 0.7677, 0.9563], ["O", 0.8008, 0.4437, 0.106], ["Hf", 0.3882, 0.4333, 0.3779], ["O", 0.1722, 0.5878, 0.7669], ["Hf", 0.2674, 0.9672, 0.5842], ["Hf", 0.9382, 0.1435, 0.3784], ["O", 0.97, 0.4607, 0.9148], ["O", 0.4669, 0.5848, 0.4269], ["O", 0.4811, 0.077, 0.0115], ["O", 0.7232, 0.8529, 0.3294], ["O", 0.5017, 0.3634, 0.9385], ["Hf", 0.6786, 0.1076, 0.9321], ["O", 0.8828, 0.721, 0.8486], ["Hf", 0.5192, 0.8972, 0.0536], ["Hf", 0.3673, 0.2306, 0.9058], ["O", 0.1961, 0.1339, 0.8984], ["Hf", 0.1193, 0.9204, 0.3051], ["O", 0.717, 0.2959, 0.9573], ["Hf", 0.404, 0.6294, 0.1065], ["O", 0.8103, 0.1231, 0.0671], ["O", 0.083, 0.2485, 0.4182], ["O", 0.1607, 0.7948, 0.9002], ["Hf", 0.9999, 0.8302, 0.9423], ["O", 0.8334, 0.605, 0.2918], ["O", 0.9993, 0.069, 0.2283], ["Hf", 0.2973, 0.4605, 0.698], ["O", 0.8146, 0.279, 0.4397], ["O", 0.3265, 0.2619, 0.7136], ["O", 0.7002, 0.927, 0.068], ["O", 0.2407, 0.0207, 0.1997], ["O", 0.9338, 0.562, 0.6686], ["O", 0.3087, 0.5769, 0.2632], ["O", 0.0077, 0.6843, 0.4304], ["Hf", 0.6277, 0.3828, 0.798], ["O", 0.2864, 0.5826, 0.9841], ["O", 0.5159, 0.9612, 0.2194], ["Hf", 0.5275, 0.6312, 0.5869], ["O", 0.2874, 0.3937, 0.5202], ["O", 0.2942, 0.1474, 0.5186], ["O", 0.9237, 0.2905, 0.2369], ["Sc", 0.1525, 0.4628, 0.97], ["O", 0.7101, 0.6276, 0.5374], ["O", 0.5123, 0.4489, 0.6617], ["Hf", 0.1641, 0.2456, 0.5836], ["O", 0.6334, 0.1683, 0.5602]]}, "run_times": ["r²SCAN and HSE06 on the channel in our DFT code, 2 runs (3 to 12 atoms): 8 to 30 s each on 16 vCPUs (AMD EPYC, Intel Xeon).", "melt, quench and vibrations of the glass with PET-MAD, 6 runs (106 atoms): 2,211 to 2,326 s each on 4 vCPUs (AMD EPYC).", "r²SCAN relaxation of the glass in our DFT code, 6 runs (106 atoms): 157 to 809 s each on 16 vCPUs (AMD EPYC, Intel Xeon).", "levels of the glass in our DFT code, once with HSE06 and twice with dielectric-dependent PBE0, 6 runs (106 atoms): 526 to 819 s each on 16 vCPUs (AMD EPYC, Intel Xeon).", "melt and quench of the film with PET-MAD, 16 runs (124 atoms): 1,875 to 2,293 s each on 4 vCPUs (AMD EPYC).", "relaxation of the sheet on the film with PET-MAD and D3, 16 runs (160 atoms): 448 to 923 s each on 4 vCPUs (AMD EPYC).", "r²SCAN+rVV10 relaxation of the stack in our DFT code, 16 runs (160 atoms): 98 to 421 s each on 16 vCPUs (AMD EPYC, Intel Xeon)."]}